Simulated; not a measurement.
{"formula": "Ca4Pd2Zn3", "space_group": "C2/m", "property": "Bader charges", "method": {"name": "r²SCAN, with Bader's analysis of the density", "program": "our DFT code", "known_error": "In our tests on over 100 crystals, our DFT code's and VASP's mean charges of an element differed by 0.01 e in the median, and by about 0.3 e at most, in perchlorates, where our DFT code's match a calculation with all the electrons."}, "notes": ["Sites are numbered by element in the order of the structure's list, and are given only where an element's atoms differ by 0.05 e or more.", "A Bader charge is not an oxidation state: in a salt it's usually smaller, and in an alloy it also counts how the atoms share the space.", "Our own script averages the atoms' charges, and gives any maximum of the density on a bond between two like atoms of a non-metal or metalloid to those atoms.", "Electrons between the atoms, as in an electride, count as an atom's unless the density has a maximum there."], "values": {"mean_charges_e": {"Ca": 1.26, "Pd": -1.47, "Zn": -0.7}, "charges_of_unlike_sites_e": {"Zn1": -0.17, "Zn2": -0.97}, "mean_basin_volumes_Å3": {"Ca": 17.4, "Pd": 29.9, "Zn": 28.3}}, "structure": {"cell": {"a": 15.752, "b": 4.062, "c": 7.111, "beta": 109.51}, "sites": [["Ca", "4i", 0.2305, 0, 0.1898], ["Ca", "4i", 0.4254, 0, 0.6294], ["Pd", "4i", 0.4052, 0, 0.0481], ["Zn", "2a", 0, 0, 0], ["Zn", "4i", 0.0972, 0, 0.7303]], "relaxed_in": "r²SCAN", "starting_structure": "a calculated one from the Alexandria database"}, "ground_state": {"method": "r²SCAN", "program": "our DFT code", "energy_above_hull_meV_per_atom": 49, "magnetic_order": "none"}, "run_times": {"this_property": ["Our DFT code, r²SCAN single point with Bader charges (9 atoms, 432 k-points): 17 s on 16 vCPUs (AMD EPYC)."]}}